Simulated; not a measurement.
{"formula": "Hf2NiPtCu2Al2", "space_group": "P-4m2", "property": "orbital make-up of the electronic states", "method": {"name": "r²SCAN, with Löwdin's projections of the states", "program": "our DFT code", "known_error": "In our tests on 61 crystals, our DFT code and VASP agreed within 0.05 eV on a centre and 1 point on a share nine times in ten, but another choice of orbitals often changes a share by 10 to 60% of itself, and typically moves a centre by 0.1 eV, or by 0.3 for an early metal's d and 0.7 for a metal's p."}, "notes": ["Our DFT code projects the states on free atoms' orbitals, made orthogonal by Löwdin's method, and our own script averages over energy, so counts and shares are approximate.", "A shell's centre is the mean energy of the middle 80% of its filled states, over all its element's atoms, and its marks are the means around their 10% and 90% points. Its count includes its share of the bonds, so a formally empty shell has one too.", "Energies are from the Fermi level, and states are counted down to −12 eV, or −17 for Hf 5d and Al 3p. A shell may have gaps between its marks, so its centre is a mean and needn't be a level. Weight in a distant band can pull a mark far out, and the centre too.", "Densities of states are of both spins, and are converged to about 5%, except beside narrow peaks and in dips. Those at the Fermi level are averaged over about 0.1 eV, so beside a steep edge they take in its tail.", "The rest of the states lies in shells that aren't named, such as most elements' outer s, or in no orbital, as between the atoms. Most metals' empty p shells aren't projected on, so their neighbours' counts and shares take in part of that weight.", "These states are calculated without spin–orbit coupling, which would split Hf 5d and Pt 5d."], "structure": {"cell": {"a": 4.368, "c": 6.247}, "sites": [["Hf", "2g", 0, 0.5, 0.238], ["Ni", "1a", 0, 0, 0], ["Pt", "1c", 0.5, 0.5, 0.5], ["Cu", "1b", 0.5, 0.5, 0], ["Cu", "1d", 0, 0, 0.5], ["Al", "2g", 0, 0.5, 0.7564]], "relaxed_in": "r²SCAN", "starting_structure": "a calculated one from the Open Quantum Materials Database"}, "values": {"filled_shells": {"Hf 5d": {"electrons_per_atom": 3.3, "centre_eV": -2.94, "lower_mark_eV": -6.1, "upper_mark_eV": -0.4}, "Ni 3d": {"electrons_per_atom": 8.8, "centre_eV": -2.13, "lower_mark_eV": -3.2, "upper_mark_eV": -1.0}, "Pt 5d": {"electrons_per_atom": 8.9, "centre_eV": -4.27, "lower_mark_eV": -5.8, "upper_mark_eV": -2.2}, "Cu 3d": {"electrons_per_atom": 9.7, "centre_eV": -3.53, "lower_mark_eV": -4.5, "upper_mark_eV": -2.3}, "Al 3p": {"electrons_per_atom": 2.6, "centre_eV": -3.46, "lower_mark_eV": -6.6, "upper_mark_eV": -0.6}}, "states_at_the_fermi_level_per_eV_per_atom": 0.36, "mean_states_per_eV_per_atom_in_ranges_from_the_fermi_level": {"−1.5 to 0 eV": 0.6, "−0.3 to 0 eV": 0.53, "0 to 0.3 eV": 0.24, "0 to 1.5 eV": 0.27}, "shares_at_the_fermi_level_percent": {"Hf 5d": 43, "Al 3p": 17, "Ni 3d": 13, "Cu 3d": 10, "Pt 5d": 8, "the rest": 10}, "states_at_the_fermi_level_per_eV_per_atom_of_its_element": {"Hf 5d": 0.62, "Ni 3d": 0.36, "Pt 5d": 0.22, "Cu 3d": 0.14, "Al 3p": 0.25}}, "ground_state": {"method": "r²SCAN", "program": "our DFT code", "energy_above_hull_meV_per_atom": 38, "magnetic_order": "none"}, "notes_on_the_results": {"notes": ["Within 1.5 eV of the Fermi level the density of states, per eV and atom and averaged over about 0.1 eV, is highest (0.68) at −1.35 eV. Within 1.5 eV of the Fermi level it is lowest (0.18) at +0.35 eV."]}, "run_times": {"this_property": ["Our DFT code, r²SCAN single point with density of states (8 atoms, 384 k-points, 2,475-point k-mesh for the density of states): 31 s on 16 vCPUs (AMD EPYC)."]}}